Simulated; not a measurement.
{"formula": "BiMg2InO6", "space_group": "R3", "property": "orbital make-up of the electronic states", "method": {"name": "r²SCAN, with Löwdin's projections of the states", "program": "our DFT code", "known_error": "In our tests on 61 crystals, our DFT code and VASP agreed within 0.05 eV on a centre and 1 point on a share nine times in ten, but another choice of orbitals often changes a share by 10 to 60% of itself, and typically moves a centre by 0.1 eV, or by 0.3 for an early metal's d and 0.7 for a metal's p."}, "notes": ["Our DFT code projects the states on free atoms' orbitals, made orthogonal by Löwdin's method, and our own script averages over energy, so counts and shares are approximate.", "A shell's centre is the mean energy of the middle 80% of its filled states, over all its element's atoms, and its marks are the means around their 10% and 90% points. Its count includes its share of the bonds, so a formally empty shell has one too.", "What a shell has below the lowest energy that is counted, as in the 2s bands of N, O and F, is left out, so its count can be short.", "Energies are from the valence-band top, and states are counted down to −12 eV, or −17 for Bi 6s and In 5s. A shell may have gaps between its marks, so its centre is a mean and needn't be a level. Weight in a distant band can pull a mark far out, and the centre too.", "The shares of the highest filled and the lowest empty state are means over any states that are degenerate with them. Those within 0.3 eV can differ, since a flatter band nearby can outweigh that state.", "The rest of the states lies in shells that aren't named, such as most elements' outer s, or in no orbital, as between the atoms. Most metals' empty p shells aren't projected on, so their neighbours' counts and shares take in part of that weight.", "These states are calculated without spin–orbit coupling, which would split Bi 6p and In 5p.", "The remaining notes are on the crystal's structure and ground state.", "The gap of an oxide of Zn, Cd, In or tetravalent Sn in r²SCAN is often half the real one."], "structure": {"cell": {"a": 5.339, "c": 14.292}, "sites": [["Bi", "3a", 0, 0, 0], ["Mg", "3a", 0, 0, 0.2075], ["Mg", "3a", 0, 0, 0.7063], ["In", "3a", 0, 0, 0.4935], ["O", "9b", 0.0332, 0.3615, 0.2709], ["O", "9b", 0.0457, 0.6826, 0.7693]], "relaxed_in": "r²SCAN", "starting_structure": "a calculated one from the Alexandria database"}, "values": {"filled_shells": {"Bi 6s": {"electrons_per_atom": 1.0, "centre_eV": -8.31, "lower_mark_eV": -9.0, "upper_mark_eV": -7.1}, "Bi 6p": {"electrons_per_atom": 1.1, "centre_eV": -3.57, "lower_mark_eV": -4.8, "upper_mark_eV": -2.0}, "In 5s": {"electrons_per_atom": 0.6, "centre_eV": -4.52, "lower_mark_eV": -10.3, "upper_mark_eV": -2.3}, "In 5p": {"electrons_per_atom": 0.7, "centre_eV": -2.73, "lower_mark_eV": -4.3, "upper_mark_eV": -1.1}, "O 2p": {"electrons_per_atom": 5.1, "centre_eV": -1.64, "lower_mark_eV": -4.1, "upper_mark_eV": -0.3}}, "shares_within_0.3_eV_of_the_valence_band_top_percent": {"O 2p": 97, "the rest": 3}, "shares_within_0.3_eV_of_the_conduction_band_bottom_percent": {"O 2p": 50, "Bi 6s": 18, "In 5s": 7, "In 5p": 1, "the rest": 24}, "shares_of_the_highest_filled_state_percent": {"O 2p": 97, "the rest": 2}, "shares_of_the_lowest_empty_state_percent": {"O 2p": 46, "Bi 6s": 17, "In 5s": 8, "the rest": 28}}, "ground_state": {"method": "r²SCAN", "program": "our DFT code", "energy_above_hull_meV_per_atom": 0, "magnetic_order": "none"}, "run_times": {"this_property": ["Our DFT code, r²SCAN single point with density of states (10 atoms, 6×6×6 k-mesh, 13×13×13 k-mesh for the density of states): 41 s on 16 vCPUs (AMD EPYC)."]}}